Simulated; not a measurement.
{"formula": "Ti2Ir3Al2", "space_group": "R-3m", "property": "relaxed structure and formation energy", "method": {"name": "r²SCAN", "program": "our DFT code", "known_error": "On alloys and other crystals with few anions or none in our tests, it missed measured formation enthalpies by 0.05 eV per atom and volumes by 1.5% on average. Its competing phases and elements may have used any of our builds. Put on one zero, their energies agreed within 0.13 meV per atom in nine of ten, but about one magnetic run in fifty ended in another state."}, "notes": ["A learned potential took the relaxation's first steps, and DFT finished it. No distortion of lower symmetry was looked for, except any that an order of spins or orbitals brings, so the crystal may be unstable against one.", "The values with spin–orbit coupling rest on a further run, with no atom moved. All the others leave it out. In our tests on six compounds, our DFT code and VASP differed by 0.01 eV per atom on average in the coupling's effect on the formation energy.", "The hull is built from a list of measured and predicted phases of these elements, in the same method. Most of those were relaxed by a learned potential and then loosely by DFT, which in a few left the potential's cell as it was.", "In our tests the cohesive energies of 22 transition metals missed by 0.4 eV per atom on average, and a compound carries its elements' errors in proportion.", "The states at the Fermi level are averaged over about 0.1 eV.", "A label such as Ir1 counts that element's sites, in the structure's order.", "The formation energy is relative to ω-Ti (lower in r²SCAN than its usual form), fcc Ir and fcc Al.", "Our list of phases has no other structure of this formula, so none was compared."], "values": {"formation_energy_eV_per_atom": -0.955, "energy_above_hull_meV_per_atom": 75, "cohesive_energy_eV_per_atom": 6.37, "band_gap_eV": 0.0, "states_at_fermi_level_per_eV_per_atom": 0.4, "unenhanced_sommerfeld_coefficient_mJ_per_K2_per_mol_of_atoms": 0.94, "density_g_per_cm3": 11.08, "volume_Å3_per_atom": 15.55, "magnetic_order": "none", "formation_energy_with_spin_orbit_eV_per_atom": -0.944, "band_gap_with_spin_orbit_eV": 0.0, "states_at_fermi_level_with_spin_orbit_per_eV_per_atom": 0.39, "dimensions_of_bonding": 3, "is_polar": false, "nearest_neighbours_Å": {"Ti–Ir": 2.56, "Ir–Al": 2.58}, "neighbours": {"Ti": "5 Ir (1 at 2.56, 3 at 2.61 and 1 at 2.66 Å), 3 Ti at 2.96 Å and 3 Al at 2.98 Å", "Ir1": "6 Al at 2.63 Å, 2 Ti at 2.66 Å and 6 Ir at 3.02 Å", "Ir2": "4 Ti (1 at 2.56 and 3 at 2.61 Å), 4 Al (3 at 2.58 and 1 at 2.73 Å) and 3 Ir at 3.02 Å", "Al": "7 Ir (3 at 2.58, 3 at 2.63 and 1 at 2.73 Å) and 3 Ti at 2.98 Å"}, "shortest_distances_of_other_pairs_Å": {"Al–Al": 3.12}, "lowest_mixture_of_other_formulas": [{"formula": "Ir2TiAl", "space_group": "I4/mmm", "share_of_atoms": 0.709, "formation_energy_eV_per_atom": -1.078, "structure_is_from": "OQMD"}, {"formula": "Ti13Ir8Al9", "space_group": "R3m", "share_of_atoms": 0.185, "formation_energy_eV_per_atom": -0.921, "structure_is_by_analogy": true}, {"formula": "Ti8Ir7Al15", "space_group": "Imm2", "share_of_atoms": 0.106, "formation_energy_eV_per_atom": -0.896, "structure_is_by_analogy": true}], "energy_above_that_mixture_meV_per_atom": 75}, "structure": {"cell": {"a": 4.243, "c": 20.949}, "sites": [["Ti", "6c", 0, 0, 0.1268], ["Ir", "3a", 0, 0, 0], ["Ir", "6c", 0, 0, 0.2492], ["Al", "6c", 0, 0, 0.3794]], "relaxed_in": "r²SCAN", "before_relaxation": {"source": "a calculated one from the Alexandria database", "space_group": "R-3m", "cell": {"a": 4.272, "c": 21.016}, "sites": [["Ti", "6c", 0, 0, 0.127], ["Ir", "3a", 0, 0, 0], ["Ir", "6c", 0, 0, 0.2489], ["Al", "6c", 0, 0, 0.3802]]}}, "notes_on_the_results": {"notes": ["No lower state came from starting with parallel spins."]}, "run_times": {"relaxation_and_ground_state": ["The learned potential PET-MAD, first guess at the structure, which DFT may not use (7 atoms): 13 s on 4 vCPUs (AMD EPYC).", "Our DFT code, r²SCAN single point, 5 runs (7 atoms): from 7 s (108 k-points, spin-polarised) to 15 s (864 k-points) on 4 vCPUs (AMD EPYC), summing to 53 s.", "Our DFT code, r²SCAN relaxation (7 atoms, 392 k-points, 6 steps): 17 s on 4 vCPUs (AMD EPYC).", "Our DFT code, r²SCAN single point with band energies (7 atoms, 500 k-points, bands at 213 k-points): 15 s on 4 vCPUs (AMD EPYC).", "Our DFT code, r²SCAN single point with density of states (7 atoms, 196 k-points, 1,568-point k-mesh for the density of states): 14 s on 4 vCPUs (AMD EPYC).", "Our DFT code, r²SCAN+SOC single point with density of states (7 atoms, 196 k-points, 1,568-point k-mesh for the density of states): 10 s on 16 vCPUs (AMD EPYC).", "Together these used 10 vCPU-minutes."]}}